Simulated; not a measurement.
{"material": "P2₁/m NbSe₃(001) on Pm-3m CoGa(110)", "family": "joints between two conductors", "design": {"substrate": "CoGa", "film": "NbSe3", "fit": 1}, "method": "One abrupt interface between two stoichiometric slabs in vacuum, at 0 K, with the film strained to the substrate. Indices are on the axes of each space group's standard setting. Each crystal was relaxed beforehand in r²SCAN+rVV10 in VASP. The learned potential PET-MAD ranked its faces and endings, and with D3 chose the arrangement, and but for magnetic metals and some other magnets set the film's thinning and inner displacements and each slab's far face, which DFT holds as they are. r²SCAN+rVV10 in our DFT code (PAW, 480 eV, dipole correction) relaxed up to 6 Å on each side of the interface, and the same atoms of each slab alone, for up to three pairs of endings. The values are those of the pair whose joined cell has the lowest energy in that DFT, once their unlike far faces are allowed for. The joined cells have the same atoms, and what one far face costs more than another is taken from single points of the same method, on slabs as wide as one repeat of the ending, which have those far faces, as the potential relaxed them, under the same top.", "check_against_measurements": {"summary": "The works were compared with published values for 30 pairs. The 6 pairs of solid elements, whose values rest on estimated surface energies, were 0.27 J/m² off (root mean square), but the 24 of a metal on a carbide, nitride or boride, mostly measured as liquid drops and then raised by 28% (the median by which the solid metals' calculated surface energies exceed their liquids' measured surface tensions), were 1.3 J/m² too high on average, and their differences hardly beat predicting none (1.15 against 1.26 J/m²). The work functions of 41 faces, nearly all of elements, were 0.31 eV off, and 0.11 eV too low on average. Works between other compounds, and the distance, are unchecked. About a fifth of the library was added after this comparison: most of its magnets, ordered alloys and semimetals, every crystal of over 24 atoms, and those with Pr, Nd or a noble gas.", "properties": {"work of separation": {"bar": "missed, with an error in a change of 1.18 J/m², against a bar of 0.45 and 1.44 for predicting no change", "least_change_taken_as_resolved": "1.45 J/m²"}, "contact potential": {"bar": "missed, with an error in a change of 0.41 eV, against a bar of 0.30 and 0.82 for predicting no change", "least_change_taken_as_resolved": "0.45 eV"}}}, "warnings": ["CoGa is taken to have no magnetic order, and so has no spin here, whether or not r²SCAN would give it a moment.", "Nothing tests how far the two crystals would react in time, or whether this interface could be grown. Other faces, endings or oxygen contents can give very different values."], "caution": "Some of these results are doubtful; see the notes after them.", "substrate": {"formula": "CoGa", "space_group": "Pm-3m", "lattice_lengths_A": [2.836, 2.836, 2.836], "face": "(110)", "cells_in_the_ending": 1, "outer_planes_before_relaxing": "CoGa, CoGa at 2.0 Å", "on_the_relaxed_bare_face": "each element's outermost atom lies at a depth of 0.0 Å for Ga and 0.3 Å for Co", "bare_work_function_eV": 4.99}, "film": {"formula": "NbSe3", "space_group": "P2_1/m", "lattice_lengths_A": [10.082, 3.496, 15.575], "face": "(001)", "cells_in_the_ending": 1, "outer_planes_before_relaxing": "Se, Se₂ at 0.5 Å, Nb at 1.0 Å, Nb at 2.3 Å", "on_the_relaxed_bare_face": "each element's outermost atom lies at a depth of 0.0 Å for Se and 1.4 Å for Nb", "note": "The lattice lengths are the unstrained crystal's, and the bare levels the strained film's.", "bare_work_function_eV": 5.33}, "fit": "2 cells of NbSe₃(001) on 6 of CoGa(110), with [010] along [1-12], in 68.2 Å² and 120 atoms; the film is strained by −0.7% and −2.6% in the plane and +1.6% along its normal", "values": {"work_of_separation_J_per_m2": 1.17, "shortest_distance_across_A": 2.33, "contact_potential_eV": 0.34}, "standard_errors": {}, "definitions": {"work_of_separation_J_per_m2": "The energy to part the interface into two relaxed slabs, with the film still strained.", "shortest_distance_across_A": "The shortest distance between an atom of the substrate and one of the film.", "contact_potential_eV": "The film's work function less the substrate's, on the bare faces that join."}, "search": ["the learned potential PET-MAD, with D3's dispersion, relaxed 32 placings of 2 pairs of endings, and has a work of separation of 1.41 J/m² for this one", "CoGa ends, before relaxing and in one cell of its face, in CoGa, CoGa at 2.0 Å", "NbSe₃ ends, before relaxing and in one cell of its face, in Se, Se₂ at 0.5 Å, Nb at 1.0 Å, Nb at 2.3 Å"], "other_endings": ["in the same DFT with NbSe₃ ending in Se₃, Nb at 0.8 Å, Nb at 2.0 Å, Se₃ at 2.6 Å, which ranks 0.16 J/m² behind: contact potential −0.18 eV and work of separation 1.20 J/m², with a bare work function of 4.81 eV for NbSe₃ and Se–Co nearest across (its joined cell's furthest atom, of Se, moved 0.50 Å; less sure, for a rearranged bare slab)"], "bonding": "shortest distance across 2.33 Å (Se–Co, the film's atom first); contacts within 1.17 times their covalent radii and 0.7 Å of both atoms' shortest: Se–Co 8.8 per nm² at 2.33–2.61 Å, Se–Ga 4.4 per nm² at 2.58–2.77 Å, Nb–Co 1.5 per nm² at 3.21 Å", "structure": {"cell_A": [[5.672, 4.01, 0.0], [-5.672, 8.021, 0.0], [0.0, 0.0, 38.4]], "symbols": "Co Ga Co Ga Co Ga Co Ga Co Ga Co Ga Co Ga Co Ga Co Ga Co Ga Co Ga Co Ga Co Ga Co Ga Co Ga Co Ga Co Ga Co Ga Co Ga Co Ga Co Ga Co Ga Co Ga Co Ga Co Ga Co Ga Co Ga Co Ga Co Ga Co Ga Co Ga Co Ga Co Ga Co Ga Co Ga Co Ga Se Se Se Nb Nb Se Se Se Se Se Se Nb Nb Se Se Se Se Se Se Nb Nb Se Se Se Se Se Se Nb Nb Se Se Se Se Se Se Nb Nb Se Se Se Se Se Se Nb Nb Se Se Se", "substrate_atoms": 72, "positions_from_the_learned_potential_A": [[-2.84, 6.02, 6.96], [-1.42, 4.01, 6.68], [2.83, 8.02, 8.89], [-1.42, 6.01, 8.85], [-2.84, 6.02, 10.87], [-1.42, 4.01, 10.84], [-2.83, 4.01, 12.84], [-1.41, 6.02, 12.84], [-2.82, 6.0, 14.79], [-1.38, 4.02, 14.85], [-2.78, 4.04, 16.77], [-1.42, 6.05, 16.87], [2.84, 2.01, 6.96], [-1.42, 8.02, 6.68], [-2.84, 8.02, 8.89], [-1.42, 10.02, 8.85], [-2.84, 10.03, 10.87], [-1.42, 8.02, 10.84], [-2.83, 8.02, 12.84], [-1.43, 10.03, 12.84], [-2.85, 10.0, 14.83], [-1.42, 8.02, 14.87], [-2.89, 7.97, 16.81], [-1.42, 9.99, 16.84], [-0.0, 2.01, 6.96], [-4.26, 8.02, 6.68], [-0.0, 12.03, 8.89], [1.42, 2.0, 8.85], [0.0, 2.0, 10.87], [-4.25, 8.02, 10.84], [5.66, 4.01, 12.84], [1.42, 2.0, 12.85], [-0.01, 2.01, 14.82], [-4.27, 8.01, 14.84], [5.62, 4.0, 16.82], [1.37, 1.95, 16.87], [-0.0, 6.02, 6.96], [1.42, 4.01, 6.68], [-0.0, 4.01, 8.89], [1.42, 6.01, 8.85], [0.0, 6.02, 10.87], [1.42, 4.01, 10.84], [0.01, 4.01, 12.85], [1.42, 6.02, 12.85], [0.02, 6.03, 14.83], [1.43, 4.0, 14.9], [0.03, 4.01, 16.9], [1.48, 6.07, 16.82], [-0.0, 10.03, 6.96], [1.42, 8.02, 6.68], [-0.0, 8.02, 8.89], [1.42, 10.02, 8.85], [0.0, 10.03, 10.87], [1.42, 8.02, 10.84], [-0.0, 8.03, 12.84], [-4.25, 6.02, 12.83], [-0.01, 10.05, 14.79], [1.42, 8.04, 14.84], [0.02, 8.08, 16.84], [-4.25, 6.01, 16.82], [2.84, 6.02, 6.96], [4.25, 4.01, 6.68], [2.83, 4.01, 8.89], [4.25, 6.01, 8.85], [2.84, 6.02, 10.87], [4.25, 4.01, 10.84], [2.83, 4.01, 12.86], [-1.42, 2.0, 12.84], [2.85, 6.0, 14.81], [4.23, 4.0, 14.87], [2.84, 3.96, 16.94], [4.25, 6.01, 16.87], [0.43, 8.55, 31.72], [0.68, 5.18, 31.41], [4.11, 3.33, 31.47], [-1.95, 8.9, 30.67], [1.5, 7.03, 29.69], [1.21, 4.44, 29.26], [-1.19, 10.84, 29.05], [-0.91, 7.43, 28.77], [1.61, 6.88, 26.96], [-0.45, 9.78, 26.51], [2.17, 3.04, 26.33], [-0.78, 7.24, 25.88], [4.1, 3.32, 24.56], [1.13, 7.54, 24.12], [1.56, 3.9, 24.1], [-1.93, 8.85, 23.79], [4.1, 3.33, 21.81], [0.63, 8.22, 21.6], [0.96, 4.67, 21.68], [-1.87, 8.84, 21.03], [2.86, 5.05, 19.92], [0.01, 8.91, 19.18], [2.55, 2.66, 19.09], [0.31, 5.27, 18.97], [-2.41, 6.55, 31.72], [-2.15, 3.18, 31.41], [1.27, 1.33, 31.47], [-4.78, 6.89, 30.67], [-1.33, 5.03, 29.69], [-1.63, 2.43, 29.26], [-4.03, 8.83, 29.05], [-3.74, 5.43, 28.77], [-1.22, 4.87, 26.96], [-3.29, 7.77, 26.51], [-0.66, 1.03, 26.33], [-3.62, 5.23, 25.88], [1.27, 1.31, 24.56], [-1.7, 5.54, 24.12], [-1.28, 1.9, 24.1], [-4.77, 6.85, 23.79], [1.27, 1.29, 21.78], [-2.25, 6.29, 21.61], [-1.87, 2.7, 21.69], [-4.78, 6.77, 20.98], [-0.01, 2.94, 19.92], [-2.9, 7.32, 19.15], [-0.3, 0.42, 19.1], [3.2, 7.47, 18.99]], "relaxed_positions_A": [[-2.84, 6.02, 6.96], [-1.42, 4.01, 6.68], [2.83, 8.02, 8.89], [-1.42, 6.01, 8.85], [-2.84, 6.02, 10.87], [-1.42, 4.01, 10.84], [-2.83, 4.01, 12.85], [-1.41, 6.02, 12.85], [-2.83, 6.01, 14.8], [-1.39, 4.02, 14.87], [-2.79, 4.05, 16.79], [-1.42, 6.05, 16.88], [2.84, 2.01, 6.96], [-1.42, 8.02, 6.68], [-2.84, 8.02, 8.89], [-1.42, 10.02, 8.85], [-2.84, 10.03, 10.87], [-1.42, 8.02, 10.84], [-2.84, 8.02, 12.86], [-1.43, 10.03, 12.86], [-2.85, 10.02, 14.85], [-1.42, 8.02, 14.89], [-2.88, 7.99, 16.84], [-1.42, 10.0, 16.88], [-0.0, 2.01, 6.96], [-4.26, 8.02, 6.68], [-0.0, 12.03, 8.89], [1.42, 2.0, 8.85], [0.0, 2.0, 10.87], [-4.25, 8.02, 10.84], [5.67, 4.01, 12.86], [1.42, 2.01, 12.86], [-0.01, 2.01, 14.84], [-4.26, 8.01, 14.87], [5.62, 4.0, 16.84], [1.36, 1.96, 16.9], [-0.0, 6.02, 6.96], [1.42, 4.01, 6.68], [-0.0, 4.01, 8.89], [1.42, 6.01, 8.85], [0.0, 6.02, 10.87], [1.42, 4.01, 10.84], [0.01, 4.01, 12.87], [1.42, 6.02, 12.85], [0.01, 6.01, 14.84], [1.43, 4.01, 14.92], [0.03, 4.03, 16.92], [1.48, 6.07, 16.83], [-0.0, 10.03, 6.96], [1.42, 8.02, 6.68], [-0.0, 8.02, 8.89], [1.42, 10.02, 8.85], [0.0, 10.03, 10.87], [1.42, 8.02, 10.84], [-0.0, 8.02, 12.86], [-4.25, 6.02, 12.85], [-0.01, 10.04, 14.81], [1.41, 8.03, 14.87], [0.01, 8.07, 16.87], [-4.25, 6.02, 16.85], [2.84, 6.02, 6.96], [4.25, 4.01, 6.68], [2.83, 4.01, 8.89], [4.25, 6.01, 8.85], [2.84, 6.02, 10.87], [4.25, 4.01, 10.84], [2.83, 4.01, 12.87], [-1.41, 2.01, 12.85], [2.85, 6.01, 14.81], [4.23, 4.0, 14.89], [2.84, 3.97, 16.93], [4.23, 6.01, 16.9], [0.43, 8.53, 31.81], [0.68, 5.16, 31.49], [4.11, 3.31, 31.56], [-1.95, 8.88, 30.76], [1.5, 7.01, 29.77], [1.21, 4.41, 29.35], [-1.19, 10.81, 29.13], [-0.9, 7.41, 28.86], [1.61, 6.86, 27.05], [-0.45, 9.76, 26.59], [2.17, 3.02, 26.41], [-0.78, 7.21, 25.96], [4.1, 3.3, 24.64], [1.13, 7.52, 24.2], [1.56, 3.88, 24.19], [-1.93, 8.83, 23.87], [4.11, 3.31, 21.87], [0.61, 8.24, 21.64], [0.98, 4.68, 21.72], [-1.91, 8.8, 21.09], [2.86, 5.02, 19.97], [-0.02, 8.97, 19.25], [2.57, 2.62, 19.15], [0.33, 5.27, 18.99], [-2.41, 6.52, 31.81], [-2.15, 3.16, 31.49], [1.28, 1.31, 31.56], [-4.78, 6.87, 30.76], [-1.33, 5.0, 29.77], [-1.63, 2.41, 29.35], [-4.02, 8.81, 29.13], [-3.74, 5.4, 28.86], [-1.22, 4.85, 27.05], [-3.29, 7.75, 26.59], [-0.66, 1.01, 26.41], [-3.61, 5.21, 25.96], [1.27, 1.29, 24.64], [-1.7, 5.51, 24.2], [-1.28, 1.87, 24.19], [-4.76, 6.82, 23.87], [1.26, 1.3, 21.85], [-2.24, 6.26, 21.64], [-1.86, 2.67, 21.74], [-4.73, 6.79, 21.05], [0.01, 2.95, 19.96], [-2.89, 7.3, 19.18], [-0.28, 0.41, 19.14], [3.21, 7.47, 19.02]], "largest_force_eV_per_A": 0.018}, "notes_on_the_results": {"warnings": ["The comparison with measurements ranked the pairs of endings by their works of separation less the learned potential's costs of cutting their faces, and wasn't repeated with this ranking."]}, "run_times": ["structure search with the learned potential PET-MAD and D3 (120 atoms): 145 s on 16 vCPUs (AMD EPYC).", "r²SCAN+rVV10 relaxation of a slab in our DFT code, 5 runs (48 to 120 atoms): 44 to 321 s each on 16 vCPUs (AMD EPYC).", "r²SCAN+rVV10 single point of a slab in our DFT code, 5 runs (48 to 120 atoms): 40 to 800 s each on 16 vCPUs (AMD EPYC).", "r²SCAN+rVV10 single points of two or three slabs that differ in their far faces, for the ranking, in our DFT code (24 to 48 atoms): 1,193 s on 16 vCPUs (Intel Xeon)."]}